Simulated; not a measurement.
{"formula": "LaCuOSe", "space_group": "P4/nmm", "property": "point defect", "of": {"defect": "O vacancy"}, "method": {"name": "DD-RSH-CAM supercell at one k-point, with the atoms held where r²SCAN left them after a search in PBEsol, and corrected for its size", "program": "VASP 6.6.1, with our DFT code for the band gap and the permittivities, and pydefect 0.10.1 for the correction", "known_error": "Seven anion vacancies' levels were 0.2 eV from measured ones on average."}, "notes": ["Charges from +2 to 0 were calculated, in a supercell of 64 atoms whose images lie 11.5 Å apart. There, at one mean-value k-point, away from Γ, VASP relaxed five defect structures with PBEsol, and then, with r²SCAN, the best at each charge that the defect held. A relaxation stops, often at its first step in the second functional, once it is predicted to gain under 4 meV more in the first or 8 meV in the second, and that gain is counted. One that runs out of steps may have up to 50 meV left. The size correction (after Kumagai and Oba) uses a static permittivity of 17 to 21 by axis.", "The remaining notes are on the crystal's structure and ground state.", "r²SCAN puts Cu's and Ag's filled d levels too high, so such a compound's gap is typically 0.6 to 1.1 eV too narrow, and can close."], "caution": "Some of these results are doubtful; see the notes after them.", "values": {"host_band_gap_eV": 3.29, "stable_charges": [2, 1, 0], "further_charges_may_be_stable": true, "transition_levels": [{"charges": "+2/+1", "above_valence_band_eV": 1.16, "below_conduction_band_eV": 2.13}, {"charges": "+1/0", "above_valence_band_eV": 2.19, "below_conduction_band_eV": 1.1}]}, "structure": {"origin_choice": 2, "cell": {"a": 4.057, "c": 8.815}, "sites": [["La", "2c", 0.25, 0.25, 0.3596], ["Cu", "2a", 0.75, 0.25, 0], ["O", "2b", 0.75, 0.25, 0.5], ["Se", "2c", 0.25, 0.25, 0.8331]], "relaxed_in": "r²SCAN", "starting_structure": "a measured one from the Crystallography Open Database"}, "ground_state": {"method": "r²SCAN", "program": "our DFT code", "energy_above_hull_meV_per_atom": 0, "magnetic_order": "none"}, "notes_on_the_results": {"notes": ["VASP then ran DD-RSH-CAM on three of the defect's structures and on the perfect cell, with the atoms held. Those are the states that were stable in r²SCAN or might become so, and the hybrid hasn't tested any other charge. The valence-band top is the perfect cell's highest level, moved by r²SCAN's step from its k-point to the true top, and the gap of 3.3 eV is DD-RSH-CAM's by our DFT code. DD-RSH-CAM's share of exact exchange falls from 100% at short range to 14% at long range, which is the inverse of the crystal's electronic permittivity, and is half way between at 0.4 Å. In our tests DD-RSH-CAM gives Cu₂O its measured gap, but makes those of CuCl, CuBr and CuI 0.5 to 0.8 eV too wide.", "As the Fermi level rises through the gap, the defect's charge goes from +2 to +1, then 0. (+2/+1) lies 1.16 eV above the valence-band top and 2.13 eV below the conduction-band bottom. (+1/0) lies 2.19 eV above the valence-band top and 1.10 eV below the conduction-band bottom. No negative state was found to be stable in the gap.", "Counting from the valence-band top, the study from r²SCAN's energies, in HSE06's gap of 2.7 eV, has (+2/+1) at 0.94 eV; (+1/0) at 1.91 eV. That puts (+2/+1) 1.78 eV and (+1/0) 0.80 eV below HSE06's conduction-band bottom.", "At a charge of +2, its 4 nearest La (at first 2.38 Å away) move about 0.2 Å outwards, and its 4 nearest O (at first 2.87 Å away) move about 0.15 Å inwards. At a charge of +1, with one unpaired electron and 87% of the atoms' spin on four La, its 4 nearest La (at first 2.38 Å away) move about 0.1 Å outwards, and its 4 nearest O (at first 2.87 Å away) move about 0.1 Å inwards. At a charge of 0, its 4 nearest La (at first 2.38 Å away) move about 0.05 Å outwards, and its 4 nearest O (at first 2.87 Å away) move about 0.05 Å inwards.", "Much of the conduction-band bottom lies on La, whose 4f levels r²SCAN misplaces, so the defect's levels are less sure than usual. No run was made at a negative charge, since the search stops where PBEsol shows no level of the defect's own for more electrons, so such a state isn't ruled out."]}, "run_times": {"this_property": ["Our DFT code, r²SCAN DFPT permittivity and Born charges with their ground state (8 atoms, 100 k-points, further k-points of its own for the field's response): 57 s on 4 vCPUs (AMD EPYC).", "Our DFT code, RPA@r²SCAN dielectric matrix at one q-point with its ground state (8 atoms, 4 k-points, 1,302 empty bands, 150 eV screening cutoff): 12 s on 16 vCPUs (AMD EPYC).", "Our DFT code, DD-RSH-CAM single point (8 atoms, 64 k-points): 15 s on 16 vCPUs (AMD EPYC).", "Our DFT code, DD-RSH-CAM's screened stand-in single point with band energies (8 atoms, 64 k-points, bands at 2 k-points): 26 s on 16 vCPUs (AMD EPYC).", "Our DFT code, r²SCAN single point (8 atoms, 64 k-points): 8 s on 4 vCPUs (AMD EPYC).", "Our DFT code, HSE06 single point with band energies (8 atoms, 64 k-points, bands at 2 k-points): 39 s on 16 vCPUs (AMD EPYC).", "Our DFT code, r²SCAN single point with band energies (8 atoms, 128 k-points, bands at 4 k-points): 8 s on 4 vCPUs (AMD EPYC).", "Our DFT code, r²SCAN DFPT Γ-point phonons, permittivity and Born charges with their ground state (8 atoms, 100 k-points, further k-points of its own for the field's response): 32 s on 16 vCPUs (AMD EPYC).", "pydefect, finite-size charge corrections, 7 runs: 2 to 3 s each on 4 vCPUs, summing to 16 s.", "Its runs, timed or not, include those on the perfect crystal, and the semilocal search for the defect's structures."]}}